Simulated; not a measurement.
{"formula": "AlVSbO6", "space_group": "P4_2nm", "property": "band gap", "method": {"name": "HSE06, without phonons or spin–orbit coupling, but for the values that name the coupling", "program": "dft", "known_error": "In our tests on seven magnetic oxides of Ti or V, HSE06's gap was 0.9 to 2.2 eV wider than the measured one."}, "notes": ["HSE06's band edges were sought on its k-mesh, at points where the ground state's bands lie at or near their edges, and where its own levels pointed to a narrower gap. So a place that symmetry doesn't fix is usually taken from those bands, and is only rough.", "Excitations within a partly filled d shell can absorb light far below this gap.", "That is with the moments along c, and is only an estimate, since a magnet's band edges may be other states in the two methods.", "Coordinates of k are in the reciprocal axes of the conventional cell.", "The remaining notes are on the crystal's structure and ground state.", "r²SCAN+U can choose the wrong magnetic order, or give one to a crystal that really has none.", "A U can give moments to a compound with one d electron that really has none, as it does the metal SrVO₃, and VO₂, whose ions really pair."], "structure": {"cell": {"a": 4.498, "c": 8.955}, "sites": [["Al", "2a", 0, 0, 0], ["V", "2a", 0, 0, 0.3317], ["Sb", "2a", 0, 0, 0.6652], ["O", "4c", 0.1896, 0.1896, 0.1627], ["O", "4c", 0.1985, 0.1985, 0.8369], ["O", "4c", 0.2003, 0.2003, 0.4958]], "relaxed_in": "r²SCAN+U (U = 1 eV on V)", "starting_structure": "a guess, made by putting other elements into another crystal's structure, and relaxing or resizing it with learned potentials"}, "values": {"band_gap_eV": 3.11, "gap_type": "indirect", "valence_top_at": "Γ", "conduction_bottom_at": "near k = (0.33, 0.33, 0)", "least_direct_gap_eV": 3.35, "least_direct_gap_at": "near k = (0.33, 0.33, 0)", "band_gap_with_spin_orbit_eV": 3.1, "sizes_of_the_largest_moments_within_atomic_spheres_μB": {"V": 0.82}}, "ground_state": {"method": "r²SCAN+U", "program": "dft", "energy_above_hull_meV_per_atom": 0, "band_gap_eV": 1.7, "band_gap_with_spin_orbit_eV": 1.69, "magnetic_order": "antiferromagnetic"}, "notes_on_the_results": {"notes": ["The gap with spin–orbit coupling is HSE06's, less the 0.01 eV that the coupling takes from the gap in r²SCAN+U on this structure."]}, "run_times": {"this_property": ["HSE06 single point with band energies (18 atoms, 75 k-points, bands at 11 k-points, spin-polarised): 1.9 min on 16 vCPUs (AMD EPYC)."]}}